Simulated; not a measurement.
{"formula": "RbBaPO4", "space_group": "Pnma", "property": "Bader charges", "method": {"name": "r²SCAN, with Bader's analysis of the density", "program": "our DFT code", "known_error": "In our tests on over 100 crystals, our DFT code's and VASP's mean charges of an element differed by 0.01 e in the median, and by about 0.3 e at most, in perchlorates, where our DFT code's match a calculation with all the electrons."}, "notes": ["A Bader charge is not an oxidation state: in a salt it's usually smaller, and in an alloy it also counts how the atoms share the space.", "Our own script averages the atoms' charges, and gives any maximum of the density on a bond between two like atoms of a non-metal or metalloid to those atoms.", "The remaining notes are on the crystal's structure and ground state.", "The gap in r²SCAN is typically 20 to 30% too narrow, by our tests."], "structure": {"cell": {"a": 7.832, "b": 5.734, "c": 10.082}, "sites": [["Rb", "4c", 0.1562, 0.25, 0.0872], ["Ba", "4c", 0.4946, 0.25, 0.8067], ["P", "4c", 0.2319, 0.25, 0.4158], ["O", "4c", 0.0342, 0.25, 0.4168], ["O", "4c", 0.2994, 0.25, 0.5606], ["O", "8d", 0.2042, 0.5285, 0.8436]], "relaxed_in": "r²SCAN", "starting_structure": "a calculated one from the Materials Project"}, "values": {"mean_charges_e": {"Rb": 0.86, "Ba": 1.67, "P": 3.84, "O": -1.59}, "mean_basin_volumes_Å3": {"Rb": 23.0, "Ba": 23.7, "P": 2.8, "O": 15.9}}, "ground_state": {"method": "r²SCAN", "program": "our DFT code", "energy_above_hull_meV_per_atom": 0, "magnetic_order": "none"}, "run_times": {"this_property": ["Our DFT code, r²SCAN single point with Bader charges (28 atoms, 90 k-points): 14 s on 16 vCPUs (AMD EPYC)."]}}